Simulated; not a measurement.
{"formula": "HoAu2", "space_group": "I4/mmm", "property": "relaxed structure and ground state", "method": {"name": "optB88-vdW", "program": "VASP 6.6.1", "in_general": "The crystal is relaxed with density functional theory in VASP, a plane-wave PAW code, using optB88-vdW, a nonlocal van der Waals functional, with spin. DFT starts from a learned potential's guess (PET-MAD or PET-OMat) where that lies near the starting structure, and from the starting structure too where the guess goes far. A few collinear magnetic orders are tried wherever a moment survives, and the relaxation keeps the starting symmetry unless such an order lowers it. All this is at 0 K, for perfectly ordered crystals, without zero-point energy, spin–orbit coupling or a Hubbard U. VASP gives the energies, forces and stresses, and our own optimiser moves the atoms and the cell, with the stress corrected for the finite cutoff.", "caveats": ["Holding 4f in the core can leave false steps in formation energy against La and Lu, which keep it in the valence. We haven't measured them in optB88-vdW. A frozen 4f shell overstates the lanthanides' contraction. In our r²SCAN tests against measured cells, insulators' volumes were typically 2% too large with Pr or Nd and 1 to 2% too small with Dy to Tm, against 0.5% too large with Y, La or Lu.", "Our PAW files hold the 4f electrons of Ho in the core, as those of a trivalent ion, so its 4f moments and levels are left out unless a method treats that shell by name."]}, "notes": ["Ho is calculated as trivalent, with its 4f electrons held in the core, so their moment and levels are left out.", "Holding 4f in the core can leave false steps in formation energy against La and Lu, which keep it in the valence. We haven't measured them in optB88-vdW. A frozen 4f shell overstates the lanthanides' contraction. In our r²SCAN tests against measured cells, insulators' volumes were typically 2% too large with Pr or Nd and 1 to 2% too small with Dy to Tm, against 0.5% too large with Y, La or Lu."], "structure": {"cell": {"a": 3.722, "c": 9.01}, "sites": [["Ho", "2a", 0, 0, 0], ["Au", "4e", 0, 0, 0.3358]], "relaxed_in": "optB88-vdW", "starting_structure": "a measured one from the Crystallography Open Database", "before_relaxation": {"space_group": "I4/mmm", "cell": {"a": 3.677, "c": 8.94}, "sites": [["Ho", "2a", 0, 0, 0], ["Au", "4e", 0, 0, 0.333]]}}, "values": {"volume_Å3_per_atom": 20.81, "density_g_per_cm3": 14.87, "formation_energy_eV_per_atom": -0.956, "band_gap_eV": 0.0, "magnetic_order_without_4f_moments": "none"}, "measured": ["Measured at an unlisted temperature: a = 3.677 Å and c = 8.940 Å (Atoji, The Journal of Chemical Physics, 1972; COD 1510419). The relaxed volume is 3.3% larger. In the measured cell, the relaxed fractional coordinates put every atom within 0.03 Å of its measured place."], "notes_on_the_results": {"notes": ["Relaxed HoAu₂: space group I4/mmm, 3 atoms in the primitive cell, 20.81 Å³ per atom, 14.87 g/cm³", "Neighbours: Ho has 10 Au (8 at 3.02 and 2 at 3.03 Å) and 4 Ho at 3.72 Å. Au has 5 Au (1 at 2.96 and 4 at 3.05 Å) and 5 Ho (4 at 3.02 and 1 at 3.03 Å).", "Formation energy: −0.956 eV per atom, from hcp Ho (space group P6_3/mmc) and fcc Au (space group Fm-3m).", "Magnetism: no moments. No lower state came from starting with parallel spins. Ho's 4f moment is left out, since its 4f electrons are held in the core.", "Band gap (optB88-vdW): none, so it is a metal. The density of states at the Fermi level, averaged over about 0.1 eV, is 0.37 per eV per atom."]}, "run_times": {"this_calculation": ["VASP, optB88-vdW single point, 3 runs (3 atoms, light settings): from 18 s (75 k-points, spin-polarised) to 32 s (400 k-points) on 16 vCPUs, summing to 79 s.", "The learned potential PET-OMat, finite-difference Hessian to precondition DFT's relaxation, 2 runs (3 atoms): 9 to 10 s each on 4 vCPUs (AMD EPYC).", "VASP, optB88-vdW relaxation, 2 runs (3 atoms, 3 steps): 62 s (288 k-points) and 2.1 min (1,728 k-points) on 16 vCPUs.", "VASP, optB88-vdW single point with band energies (3 atoms, 864 k-points, bands at 153 k-points): 67 s on 16 vCPUs (AMD EPYC).", "Together these used 91 vCPU-minutes."]}}